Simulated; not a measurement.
{"formula": "C12H16AgBF4N4O2", "space_group": "P-4", "property": "second-order optical susceptibility", "method": {"name": "r²SCAN perturbation theory to third order, for the electrons at low frequency with the ions held, on the structure from r²SCAN+rVV10", "program": "The DFT code, with our own scripts for the figures over directions", "known_error": "In our tests on 17 crystals with gaps over 1.5 eV in r²SCAN, a main entry was typically 15% from the one measured with infrared light and at worst 3 times it, in NaNO₂, and small entries were far rougher."}, "notes": ["The response has local fields but no excitons, and keeps r²SCAN's own gap, which is about 5.3 eV on its k-mesh, though a mesh can miss the band edges.", "d is half of χ⁽²⁾, in Voigt's notation with x, y and z along a, b and c. Symmetry, and Kleinman's at low frequency, gives the entries that aren't listed, and all change sign in the inverted crystal.", "A powder's d is Kurtz and Perry's root mean square over orientations, which ignores phase matching. The largest d is a size, without its sign.", "Miller's ratio is the powder's d over the cube of the mean linear susceptibility.", "The remaining notes are on the crystal's structure and ground state.", "r²SCAN+rVV10 puts Cu's and Ag's filled d levels too high, so such a compound's gap is typically 0.6 to 1.1 eV too narrow, and can close."], "values": {"powder_d_pm_per_V": 0.6, "largest_d_with_pump_and_harmonic_polarised_alike_pm_per_V": 0.83, "light_polarised_for_that_d": "at θ = 55° from z and φ = −29° from x", "d_pm_per_V": {"d14": 0.6, "d31": -0.38}, "refractive_indices_for_light_polarised": {"across c": 1.52, "along c": 1.578}, "miller_ratio_pm_per_V": 0.235}, "structure": {"cell": {"a": 8.59, "c": 5.483}, "sites": [["Ag", "1a", 0, 0, 0], ["B", "1c", 0.5, 0.5, 0], ["C", "4h", 0.0979, 0.4077, 0.2218], ["C", "4h", 0.156, 0.2407, 0.5767], ["C", "4h", 0.2219, 0.3311, 0.3795], ["O", "2g", 0, 0.5, 0.3713], ["N", "4h", 0.1022, 0.1702, 0.7341], ["H", "4h", 0.0283, 0.3199, 0.1266], ["H", "4h", 0.1576, 0.4794, 0.0858], ["H", "4h", 0.2985, 0.4187, 0.4598], ["H", "4h", 0.2938, 0.2546, 0.2664], ["F", "4h", 0.3936, 0.4198, 0.8524]], "relaxed_in": "r²SCAN+rVV10", "starting_structure": "a measured one from the Crystallography Open Database"}, "ground_state": {"method": "r²SCAN+rVV10", "program": "dft", "energy_above_hull_meV_per_atom": 293, "magnetic_order": "none"}, "notes_on_the_results": {"notes": ["The CN groups and groups that contain hydrogen are held in one orientation here. In a real crystal such groups often turn or are disordered, which can average their share of the effect away.", "The remaining notes are on the crystal's structure and ground state.", "Its volume ends 12% smaller than in the measured structure from which it began. The calculation leaves out thermal and zero-point expansion."]}, "run_times": {"this_property": ["r²SCAN DFPT Raman tensors and χ⁽²⁾ with their ground state (40 atoms, 12 k-points, 36-point k-mesh for the density and further k-points of its own for the field's response): 65 s on 16 vCPUs (Intel Xeon)."]}}